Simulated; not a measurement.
{"formula": "RbUBr4", "space_group": "C2/c", "property": "effective masses", "method": {"name": "r²SCAN+U without spin–orbit coupling or phonons, as the bare bands' conductivity masses, averaged over each edge's carriers at 300 K", "program": "The DFT code and BoltzTraP2 26.3.1", "known_error": "We have no test on magnets or on f bands, whose masses depend strongly on the functional and the U."}, "notes": ["A carrier's mass is the harmonic mean over directions.", "The distance to the next band is the least at one k-point, among the states within 0.1 eV of the edge.", "A density-of-states mass is that of one band with both spins which would hold as many carriers.", "The moments are held in their order, which a real crystal may have lost at 300 K. Another order, even of nearly the same energy, can halve or double a heavy mass.", "Values are capped at 50 mₑ. A heavier mass is only rough, and the interpolation's noise can make it far too light.", "These masses can depend strongly on the U, and with the same U two codes differed by a quarter in one of our tests. Real carriers in such a crystal may hop as small polarons, which are left out.", "In reality an actinide's 5f bands are much changed by spin–orbit coupling and by correlation, which are left out, so the figures for any edge that is made of them are only a rough guide.", "Coordinates of k are in the reciprocal axes of the conventional cell.", "The remaining notes are on the crystal's structure and ground state.", "The ground state's moments on uranium are the spins alone, without the orbital moments that spin–orbit coupling brings. The real moments on uranium, and their order, may be quite different, or they may vanish.", "The ground state's two gaps alone don't show whether spin–orbit coupling has inverted the bands.", "In our tests on UO₂, CeO₂ and CeF₃, the gap in r²SCAN+U was about 1 to 3 eV too narrow (against the measured gaps in Chen and Kaltsoyannis, J. Phys. Chem. C 126, 11426, 2022; Lukens et al., Chemical Science, 2023; and Itoh et al., Journal of Luminescence, 2009).", "r²SCAN+U can choose the wrong magnetic order, or give one to a crystal that really has none."], "caution": "Some of these results are doubtful; see the notes after them.", "values": {"electron_mass_mₑ": 0.24, "electron_masses_by_direction_mₑ": {"along c": 0.079, "along b": "over 50", "normal to the bc plane": "over 50"}, "electron_density_of_states_mass_mₑ": 2.3, "effective_density_of_conduction_states_at_300_K_per_cm3": 8.8e+19, "conduction_bottom_at": "zone-boundary point k = (0.5, 0.5, 0)", "distance_to_the_next_conduction_band_of_its_spin_eV": 1.46, "distance_to_the_conduction_bottom_of_the_other_spin_eV": 1.16, "hole_mass_mₑ": 0.27, "hole_masses_by_direction_mₑ": {"along c": 0.092, "normal to the bc plane": 9.1, "along b": 10}, "hole_density_of_states_mass_mₑ": 1.4, "effective_density_of_valence_states_at_300_K_per_cm3": 4.2e+19, "valence_top_at": "near k = (0.59, 0, −0.01)", "distance_to_the_next_valence_band_of_its_spin_eV": 0.15, "distance_to_the_valence_top_of_the_other_spin_eV": 1.63}, "structure": {"cell": {"a": 8.743, "b": 14.674, "c": 7.111, "beta": 103.76}, "sites": [["Rb", "4e", 0, 0.1413, 0.25], ["U", "4e", 0, 0.4987, 0.25], ["Br", "8f", 0.0927, 0.3415, 0.5299], ["Br", "8f", 0.2236, 0.0556, 0.9216]], "relaxed_in": "r²SCAN+U (U = 1 eV on uranium)", "starting_structure": "a calculated one from the Alexandria database"}, "ground_state": {"method": "r²SCAN+U", "program": "dft", "energy_above_hull_meV_per_atom": 71, "magnetic_order": "ferromagnetic", "kind_of_order_is_decided_in_this_method": false}, "notes_on_the_results": {"notes": ["The conduction band comes within 0.02 eV of its bottom at a point near k = (0.59, 0, −0.01) too.", "Electrons, whose edge lies at the zone-boundary point k = (0.5, 0.5, 0): 0.079 mₑ along c, over 65 along b and over 65 normal to the bc plane, with a harmonic mean of 0.24. Their band comes within 0.02 eV of that edge at a point near k = (0.59, 0, −0.01), where the gap counts as direct. Their density-of-states mass, that of one band with both spins which would hold as many carriers as all their valleys do, is 2.31 mₑ. At the edge's own wavevector, the next band of its spin lies 1.56 eV higher. Among the states within 0.1 eV of the edge, that vertical distance falls to about 1.46 eV. The other spin's edge lies about 1.16 eV higher.", "The gap of these bands, 0.17 eV, is well under HSE06's, 0.60, so a light band's mass is probably too light.", "The remaining notes are on the crystal's structure and ground state.", "The magnetic order is undecided, since the lowest states are too close to rank with confidence."]}, "run_times": {"this_property": ["r²SCAN+U single point with band energies, 7 runs (12 atoms, 144 k-points, spin-polarised): from 49 s (bands at 262 k-points) to 3.1 min (bands at 320 k-points) on 16 vCPUs, summing to 13 min.", "BoltzTraP2, band interpolation and Boltzmann transport (12 atoms, 5 bands, 740 irreducible k-points): 23 s on 4 vCPUs (AMD EPYC).", "Together these used 3.4 vCPU-hours."]}}